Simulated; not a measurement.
{"formula": "ScMnFe", "space_group": "Imma", "property": "magnetic moments under pressure", "method": {"name": "r²SCAN, from cells of slightly less and more volume with the shape and atoms relaxed, at 0 K", "program": "dft", "known_error": "In our tests of r²SCAN on three strongly magnetic metals, the net moment's fall with pressure was within 12% of the measured one in two of them, but three times too small in YFe₂, and in 29 crystals whose d ln m/d ln V was 1 or more, another meta-GGA found no magnetic order in half, and typically differed by a factor of two in the rest."}, "notes": ["r²SCAN can give V, Cr or Mn moments that are too large, or that the real metal lacks, and may then make it far too soft. In one test, on ten metals in which a third or more of the atoms were of those elements and had at least 1 μB, three bulk moduli were 24 to 43% below the measured ones, and the rest within 18%.", "The remaining notes are on the crystal's structure and ground state.", "r²SCAN puts the magnetic metals Cr, Fe and Co too low in energy beside many of their compounds, so one that has been made can seem unstable, most of all where that element is among its competing phases.", "r²SCAN can give a metal moments that are too large, or that the real one lacks, and can choose the wrong order.", "r²SCAN's large moments on Mn made several metals' volumes over 5% too large in our tests."], "caution": "The crystal's structure or ground state is in some doubt; see the notes after the results.", "values": {"log_moment_slope_with_log_volume": 1.31, "hydrostatic_bulk_modulus_GPa": 74.0}, "structure": {"cell": {"a": 5.038, "b": 5.055, "c": 7.321}, "sites": [["Sc", "4e", 0, 0.25, 0.626], ["Mn", "4c", 0.25, 0.25, 0.25], ["Fe", "4a", 0, 0, 0]], "relaxed_in": "r²SCAN", "starting_structure": "a calculated one from the Alexandria database"}, "ground_state": {"method": "r²SCAN", "program": "dft", "energy_above_hull_meV_per_atom": 91, "magnetic_order": "antiferromagnetic"}, "notes_on_the_results": {"notes": ["With 2% less and more volume (steps of 0.02 in ln V), and the shape and atoms relaxed, in the same magnetic order, the pressure changes by +1.57 and −1.39 GPa, which is a bulk modulus of 74.0 GPa. Each 1% of volume changes a by 0.40%, b by 0.23% and c by 0.36%.", "The integral of the spin density's size, which is 2.11 μB per atom, changes by −2.65% when squeezed and by +2.61% when stretched, so d ln m/d ln V is 1.31.", "The remaining notes are on the crystal's structure and ground state.", "In its magnetic order, a distortion shifts atoms by up to 0.08 Å, which is averaged out in the structure that is given."]}, "run_times": {"this_property": ["r²SCAN relaxation in a fixed cell, 6 runs (12 atoms, 490 k-points, spin-polarised): from 28 s (2 steps) to 2.0 min (5 steps) on 16 vCPUs, summing to 6.1 min."]}}